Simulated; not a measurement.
{"formula": "MgRuB2", "space_group": "Pnma", "property": "Mössbauer parameters", "of": {"nucleus": "99Ru"}, "method": {"name": "r²SCAN", "program": "dft", "known_error": "In our tests its isomer shifts missed 11 measured ones by 0.06 mm/s on average, of a range of 1.9."}, "notes": ["The parameters are for atoms at rest. Velocities are for the γ ray of 89.4 keV. The coupling is eQVzz, for the excited level's tabulated quadrupole moment Q of +231 mb (Stone, IAEA, INDC(NDS)-0833, 2021).", "The isomer shift is against Ru metal, from the density at the nucleus by a straight line that is fitted to the measured shifts of 11 sites. Four of those are complex ions, which we calculated in salts of our own choice. We haven't compared this nucleus's calculated couplings with measured ones."], "structure": {"cell": {"a": 5.584, "b": 5.037, "c": 6.187}, "sites": [["Mg", "4c", 0.0016, 0.25, 0.1562], ["Ru", "4c", 0.1747, 0.25, 0.6858], ["B", "8d", 0.1421, 0.5772, 0.4731]], "relaxed_in": "r²SCAN", "starting_structure": "a calculated one, made by putting other elements into a structure from the Materials Project or the Crystallography Open Database and relaxing it with the learned potential PET-OMat"}, "values": {"sites": {"Ru": {"isomer_shift_mm_per_s": -0.16, "quadrupole_coupling_mm_per_s": 0.49, "Vzz_1e21_V_per_m2": 6.34, "asymmetry": 0.18, "Vzz_axis": "at 66° to its shortest bond (to B)"}}}, "ground_state": {"method": "r²SCAN", "program": "dft", "energy_above_hull_meV_per_atom": 69, "magnetic_order": "none"}, "notes_on_the_results": {"notes": ["By Löwdin's projections, Ru's d orbitals hold 7.33 electrons, and dxy + dx²−y² − (dxz + dyz)/2 − dz² is −0.25, with z along the axis of Vzz. These counts move charge from anions to cations, so they compare only between sites with like neighbours, and to about 0.03 electron. A positive imbalance makes Vzz more positive, but uneven p orbitals, which aren't counted, often outweigh it."]}, "run_times": {"this_property": ["r²SCAN single point with electric field gradients, 2 runs (16 atoms): 8 s (504 k-points) and 12 s (1,008 k-points) on 16 vCPUs (AMD EPYC).", "r²SCAN single point (16 atoms, 504 k-points): 11 s on 16 vCPUs (AMD EPYC).", "Together these used 8.3 vCPU-minutes."]}}